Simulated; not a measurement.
{"formula": "SmPd2Al3", "space_group": "P6/mmm", "property": "relaxed structure and ground state", "method": {"name": "rVV10", "program": "VASP 6.6.1", "in_general": "The crystal is relaxed with density functional theory in VASP, a plane-wave PAW code, using rVV10, a nonlocal van der Waals functional, with spin. DFT starts from a learned potential's guess (PET-MAD or PET-OMat) where that lies near the starting structure, and from the starting structure too where the guess goes far. A few collinear magnetic orders are tried wherever a moment survives, and the relaxation keeps the starting symmetry unless such an order lowers it. All this is at 0 K, for perfectly ordered crystals, without zero-point energy, spin–orbit coupling or a Hubbard U. VASP gives the energies, forces and stresses, and our own optimiser moves the atoms and the cell, with the stress corrected for the finite cutoff.", "caveats": ["Holding 4f in the core can leave false steps in formation energy against La and Lu, which keep it in the valence. We haven't measured them in rVV10. A frozen 4f shell overstates the lanthanides' contraction. In our r²SCAN tests against measured cells, insulators' volumes were typically 2% too large with Pr or Nd and 1 to 2% too small with Dy to Tm, against 0.5% too large with Y, La or Lu.", "Our PAW files hold the 4f electrons of Sm in the core, as those of a trivalent ion, so its 4f moments and levels are left out unless a method treats that shell by name."]}, "notes": ["Sm is calculated as trivalent, with its 4f electrons held in the core, so their moment and levels are left out.", "Holding 4f in the core can leave false steps in formation energy against La and Lu, which keep it in the valence. We haven't measured them in rVV10. A frozen 4f shell overstates the lanthanides' contraction. In our r²SCAN tests against measured cells, insulators' volumes were typically 2% too large with Pr or Nd and 1 to 2% too small with Dy to Tm, against 0.5% too large with Y, La or Lu."], "structure": {"cell": {"a": 5.45, "c": 4.273}, "sites": [["Sm", "1a", 0, 0, 0], ["Pd", "2c", "1/3", "2/3", 0], ["Al", "3g", 0.5, 0, 0.5]], "relaxed_in": "rVV10", "starting_structure": "a measured one from the Crystallography Open Database", "before_relaxation": {"space_group": "P6/mmm", "cell": {"a": 5.413, "c": 4.2}, "sites": [["Sm", "1a", 0, 0, 0], ["Pd", "2c", "1/3", "2/3", 0], ["Al", "3g", 0.5, 0, 0.5]]}}, "values": {"volume_Å3_per_atom": 18.32, "density_g_per_cm3": 6.71, "formation_energy_eV_per_atom": -0.812, "band_gap_eV": 0.0, "magnetic_order_without_4f_moments": "none"}, "measured": ["Measured at an unlisted temperature: a = 5.413 Å and c = 4.200 Å (Physik (Berlin) 186, 661, 1993; COD 1522065). The relaxed volume is 3.1% larger."], "notes_on_the_results": {"notes": ["Relaxed SmPd₂Al₃: space group P6/mmm, 6 atoms in the primitive cell, 18.32 Å³ per atom, 6.71 g/cm³", "Neighbours: Sm has 6 Pd at 3.15 Å and 12 Al at 3.46 Å. Pd has 6 Al at 2.65 Å, 3 Sm at 3.15 Å and 3 Pd at 3.15 Å. Al has 4 Pd at 2.65 Å, 4 Al at 2.72 Å and 4 Sm at 3.46 Å [icosahedron].", "Formation energy: −0.812 eV per atom, from rhombohedral Sm (space group R-3m), fcc Pd (space group Fm-3m, ferromagnetic in rVV10, unlike the real metal) and fcc Al (space group Fm-3m).", "Magnetism: no moments. No lower state came from starting with parallel spins. Sm's 4f moment is left out, since its 4f electrons are held in the core.", "Band gap (rVV10): none, so it is a metal. The density of states at the Fermi level, averaged over about 0.1 eV, is 0.44 per eV per atom."]}, "run_times": {"this_calculation": ["The learned potential PET-OMat, first guess at the structure, which DFT may not use (6 atoms): 8 s on 4 vCPUs (AMD EPYC).", "VASP, rVV10 single point, 4 runs (6 atoms): from 31 s (288 k-points, light settings) to 54 s (288 k-points, spin-polarised, light settings) on 16 vCPUs, summing to 2.8 min.", "The learned potential PET-OMat, finite-difference Hessian to precondition DFT's relaxation, 2 runs (6 atoms): 10 to 11 s each on 4 vCPUs (AMD EPYC).", "VASP, rVV10 relaxation, 2 runs (6 atoms): 93 s (252 k-points, 4 steps) and 2.2 min (640 k-points, 3 steps) on 16 vCPUs (AMD EPYC).", "VASP, rVV10 single point with band energies (6 atoms, 441 k-points, bands at 106 k-points): 42 s on 16 vCPUs (AMD EPYC).", "Together these used 2.0 vCPU-hours."]}}